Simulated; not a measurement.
{"formula": "HfAgAu6", "space_group": "C2/m", "property": "orbital make-up of the electronic states", "method": {"name": "r²SCAN, with Löwdin's projections of the states", "program": "our DFT code", "known_error": "In our tests on 61 crystals, our DFT code and VASP agreed within 0.05 eV on a centre and 1 point on a share nine times in ten, but another choice of orbitals often changes a share by 10 to 60% of itself, and typically moves a centre by 0.1 eV, or by 0.3 for an early metal's d and 0.7 for a metal's p."}, "notes": ["Our DFT code projects the states on free atoms' orbitals, made orthogonal by Löwdin's method, and our own script averages over energy, so counts and shares are approximate.", "A shell's centre is the mean energy of the middle 80% of its filled states, over all its element's atoms, and its marks are the means around their 10% and 90% points. Its count includes its share of the bonds, so a formally empty shell has one too.", "Energies are from the Fermi level, and states are counted down to −12 eV, or −17 for Hf 5d. A shell may have gaps between its marks, so its centre is a mean and needn't be a level. Weight in a distant band can pull a mark far out, and the centre too.", "Densities of states are of both spins, and are converged to about 5%, except beside narrow peaks and in dips. Those at the Fermi level are averaged over about 0.1 eV, so beside a steep edge they take in its tail.", "These states are calculated without spin–orbit coupling, which would split Au 5d and Hf 5d."], "caution": "Some of these results are doubtful; see the notes after them.", "structure": {"cell": {"a": 9.197, "b": 4.143, "c": 8.408, "beta": 117.57}, "sites": [["Hf", "2a", 0, 0, 0], ["Ag", "2c", 0, 0, 0.5], ["Au", "4i", 0.2479, 0, 0.3726], ["Au", "4i", 0.25, 0, 0.8768], ["Au", "4i", 0.4966, 0, 0.7521]], "relaxed_in": "r²SCAN", "starting_structure": "a calculated one from the Alexandria database"}, "values": {"filled_shells": {"Hf 5d": {"electrons_per_atom": 3.1, "centre_eV": -3.45, "lower_mark_eV": -6.9, "upper_mark_eV": -0.3}, "Ag 4d": {"electrons_per_atom": 9.9, "centre_eV": -4.5, "lower_mark_eV": -6.2, "upper_mark_eV": -3.0}, "Au 5d": {"electrons_per_atom": 9.7, "centre_eV": -4.76, "lower_mark_eV": -6.6, "upper_mark_eV": -2.8}}, "states_at_the_fermi_level_per_eV_per_atom": 0.36, "mean_states_per_eV_per_atom_in_ranges_from_the_fermi_level": {"−1.5 to 0 eV": 0.34, "−0.3 to 0 eV": 0.38, "0 to 0.3 eV": 0.32, "0 to 1.5 eV": 0.34}, "shares_at_the_fermi_level_percent": {"Hf 5d": 36, "Au 5d": 19, "Ag 4d": 2, "the rest": 44}, "states_at_the_fermi_level_per_eV_per_atom_of_its_element": {"Hf 5d": 1.04, "Ag 4d": 0.048, "Au 5d": 0.091}}, "ground_state": {"method": "r²SCAN", "program": "our DFT code", "energy_above_hull_meV_per_atom": 26, "magnetic_order": "none"}, "notes_on_the_results": {"notes": ["Within 1.5 eV of the Fermi level the density of states, per eV and atom and averaged over about 0.1 eV, is highest (0.46) at +1.25 eV. Within 1.5 eV of the Fermi level it is lowest (0.26) at −1.45 eV.", "The rest of the states lies in shells that aren't named, such as most elements' outer s, or in no orbital, as between the atoms. At the Fermi level it is so large that the named shells are a poor description. Most metals' empty p shells aren't projected on, so their neighbours' counts and shares take in part of that weight."]}, "run_times": {"this_property": ["Our DFT code, r²SCAN single point with density of states (8 atoms, 10×10×10 k-mesh, 18×18×18 k-mesh for the density of states): 93 s on 16 vCPUs (AMD EPYC)."]}}